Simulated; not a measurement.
{"formula": "BaPd3Ga", "space_group": "Cm", "property": "Bader charges", "method": {"name": "r²SCAN, with Bader's analysis of the density", "program": "our DFT code", "known_error": "In our tests on over 100 crystals, our DFT code's and VASP's mean charges of an element differed by 0.01 e in the median, and by about 0.3 e at most, in perchlorates, where our DFT code's match a calculation with all the electrons."}, "notes": ["Sites are numbered by element in the order of the structure's list, and are given only where an element's atoms differ by 0.05 e or more.", "A Bader charge is not an oxidation state: in a salt it's usually smaller, and in an alloy it also counts how the atoms share the space.", "Our own script averages the atoms' charges, and gives any maximum of the density on a bond between two like atoms of a non-metal or metalloid to those atoms.", "Electrons between the atoms, as in an electride, count as an atom's unless the density has a maximum there."], "values": {"mean_charges_e": {"Ba": 1.24, "Pd": -0.54, "Ga": 0.39}, "charges_of_unlike_sites_e": {"Pd1": -0.59, "Pd2": -0.49, "Pd3": -0.56, "Pd4": -0.53, "Ga1": 0.35, "Ga2": 0.43}, "mean_basin_volumes_Å3": {"Ba": 24.4, "Pd": 21.1, "Ga": 15.0}}, "structure": {"cell": {"a": 11.116, "b": 6.067, "c": 7.32, "beta": 123.63}, "sites": [["Ba", "2a", 0, 0, 0], ["Ba", "2a", 0.1248, 0, 0.5822], ["Pd", "2a", 0.4503, 0, 0.9728], ["Pd", "2a", 0.5481, 0, 0.4293], ["Pd", "4b", 0.3, 0.2357, 0.1194], ["Pd", "4b", 0.3791, 0.2209, 0.5636], ["Ga", "2a", 0.618, 0, 0.8312], ["Ga", "2a", 0.7114, 0, 0.2933]], "relaxed_in": "r²SCAN", "starting_structure": "a calculated one from the Alexandria database"}, "ground_state": {"method": "r²SCAN", "program": "our DFT code", "energy_above_hull_meV_per_atom": 95, "magnetic_order": "none"}, "run_times": {"this_property": ["Our DFT code, r²SCAN single point with Bader charges (10 atoms, 420 k-points): 19 s on 16 vCPUs (AMD EPYC)."]}}